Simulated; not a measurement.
{"formula": "Sr(AsF6)2", "space_group": "I-42d", "property": "lattice thermal conductivity", "of": {"temperature_K": 600}, "method": {"name": "the phonons' Boltzmann equation by relaxation times, with three-phonon and isotope scattering, and wave-like tunnelling between branches, on forces from r²SCAN", "program": "The DFT code and phono3py 4.13, with our own scripts for the force constants", "known_error": "In our tests near 300 K, some in PBEsol, crystals that were too anharmonic for this method or had imaginary modes came out at 0.3 to 4 times the measured value."}, "notes": ["The crystal is taken as perfectly ordered, and any mixing of its elements on one kind of site, as in a solid solution, would usually lower the conductivity, and greatly if their masses differ widely.", "An element's sites are numbered in the order in which the structure lists them.", "Wavevectors q are in the reciprocal axes of the conventional cell.", "The remaining notes are on the crystal's structure and ground state.", "The gap of a halide in r²SCAN is typically 25 to 35% too narrow, by our tests."], "caution": "Some of these results are doubtful; see the notes after them.", "values": {"conductivity_W_per_m_K": null}, "structure": {"cell": {"a": 7.994, "c": 16.248}, "sites": [["Sr", "4a", 0, 0, 0], ["As", "8c", 0, 0, 0.2202], ["F", "16e", 0.0506, 0.1398, 0.8601], ["F", "16e", 0.0553, 0.1456, 0.7087], ["F", "16e", 0.0756, 0.2075, 0.2169]], "relaxed_in": "r²SCAN", "starting_structure": "a guess, made by putting other elements into another crystal's structure, and relaxing or resizing it with learned potentials"}, "ground_state": {"method": "r²SCAN", "program": "dft", "energy_above_hull_meV_per_atom": 0, "magnetic_order": "none"}, "notes_on_the_results": {"notes": ["The conductivity isn't settled, since the fitted force constants give imaginary phonons, among them one of 5i cm⁻¹ at q = (2/5, 0, 0) (in the Brillouin zone of I-42d), moving the atoms mostly perpendicular to c, with 52% of its kinetic energy on F (19% on F3 and 18% on F1), 27% on As and 21% on Sr, which may be the fit's error or a real instability.", "With the imaginary modes simply left out, phono3py gives 0.92 W/(m K) at 600 K, as a mean over directions, with principal values from 0.82 to 0.97. That is by relaxation times and tunnelling, and without four-phonon scattering. It may be far off, and counts as no value. In our test in DFT, five real crystals with modes of up to 110i cm⁻¹ came out at 0.3 to 1.9 times their measured conductivities.", "In its harmonic spectrum, by frozen waves, a mode at Γ or on the zone's boundary is too soft, beside the calculation's noise, to be sure of its frequency or that it's real."]}, "run_times": {"this_property": ["Drawing of randomly displaced supercells: 2 s on 4 vCPUs (AMD EPYC).", "r²SCAN single point, 52 runs: from 12 s (90 atoms, 4 k-points) to 49 s (150 atoms, 4 k-points) on 16 vCPUs (AMD EPYC), summing to 20 min.", "r²SCAN DFPT permittivity and Born charges with their ground state (30 atoms, 16 k-points, further k-points of its own for the field's response): 18 s on 16 vCPUs (AMD EPYC).", "phono3py, harmonic phonons, after a fit of force constants to given forces (30 atoms, 150 q-points): 1.7 min on 16 vCPUs (AMD EPYC).", "phono3py, phonon Boltzmann transport by relaxation times with three-phonon scattering, after a fit of force constants to given forces (30 atoms, 150 q-points): 3.1 min on 16 vCPUs (AMD EPYC).", "Together these used 6.6 vCPU-hours."]}}